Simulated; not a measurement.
{"formula": "TmPdAs", "space_group": "Pnma", "property": "Seebeck coefficient against doping and temperature", "of": {"carriers": "holes"}, "method": {"name": "Boltzmann equation at a constant relaxation time, on r²SCAN's bands with spin–orbit coupling", "program": "VASP 6.6.1 and BoltzTraP2 26.3.1", "known_error": "In our tests on six undoped semimetals at 300 K, it had the wrong sign in four, and missed the measured coefficients by 9 to 177 μV/K. In later tests with our DFT code on ScAs and WSi₂, whose bands overlap by over 1 eV, it had the right signs, and missed their small coefficients by up to 7 μV/K. In our tests on 18 doped crystals with gaps under 1 eV in r²SCAN, it missed 76 measured coefficients by 24 μV/K in the median, and nine in ten by under 100."}, "notes": ["The bands are VASP's, with its own PAW files, since our DFT code can't give spin–orbit coupling with the PAW files that we made to hold 4f in the core. So their gap without the coupling can differ from the ground state's.", "BoltzTraP2 interpolated the bands from 592 k-points that symmetry leaves distinct, and misses further points near the edges by about 2 meV.", "Each mass is that of one parabolic band with as many holes and the same conductivity or Seebeck coefficient. Those are of the holes alone, and count the undoped crystal's own among them.", "The values without an axis are for grains of all orientations side by side.", "While one sign of carrier conducts, the coefficient depends on how the relaxation time changes with energy, and not on its length. The second set of values has scattering in proportion to the density of states, which in doped crystals missed measurements by more, nearly always falling short, and sometimes had the wrong sign.", "Doping only moves the Fermi level in the static crystal's bands, which is crude at 10²¹ per cm³. Phonon drag and polarons are left out, and whether the crystal can be so doped or so heated isn't calculated.", "The remaining notes are on the crystal's structure and ground state.", "Tm is calculated as trivalent, with its 4f electrons held in the core, so their moment and levels are left out. Its PAW file is pslibrary's, regenerated with an added f projector that was set by agreement with VASP."], "caution": "Some of these results are doubtful; see the notes after them.", "structure": {"cell": {"a": 6.972, "b": 4.054, "c": 7.869}, "sites": [["Tm", "4c", 0.035, 0.25, 0.1924], ["Pd", "4c", 0.1399, 0.25, 0.5634], ["As", "4c", 0.2426, 0.25, 0.8791]], "relaxed_in": "r²SCAN", "starting_structure": "a calculated one from the Materials Project"}, "values": {"net_doping_per_cm3": [1e+18, 1e+19, 1e+20, 1e+21], "seebeck_coefficient_microvolt_per_K": {"300 K": [13, 95, 51, null], "600 K": [-7, 12, 73, null], "900 K": [-15, -8, 47, null]}, "seebeck_coefficient_with_scattering_by_density_of_states_microvolt_per_K": {"300 K": [41, 76, 48, null], "600 K": [71, 75, 67, null], "900 K": [76, 76, 66, null]}, "seebeck_coefficient_by_axis_microvolt_per_K": {"a": {"300 K": [-30, 76, 62, null], "600 K": [-77, -52, 77, null], "900 K": [-79, -69, 25, null]}, "b": {"300 K": [27, 104, 49, null], "600 K": [16, 32, 72, null], "900 K": [10, 16, 54, null]}, "c": {"300 K": [-16, 70, 54, null], "600 K": [-46, -24, 75, null], "900 K": [-57, -47, 35, null]}}, "conductivity_over_relaxation_time_1e18_per_ohm_m_s": {"300 K": [2.5, 3.1, 12, null], "600 K": [7.2, 7.4, 12, null], "900 K": [12, 12, 14, null]}, "conductivity_over_relaxation_time_by_axis_1e18_per_ohm_m_s": {"a": {"300 K": [0.58, 0.68, 2.8, null], "600 K": [2.0, 2.0, 3.0, null], "900 K": [3.8, 3.8, 4.0, null]}, "b": {"300 K": [5.2, 6.6, 27, null], "600 K": [15, 15, 26, null], "900 K": [24, 24, 29, null]}, "c": {"300 K": [1.7, 2.0, 7.3, null], "600 K": [5.0, 5.0, 7.5, null], "900 K": [8.8, 8.8, 9.6, null]}}, "undoped_seebeck_coefficient_microvolt_per_K": {"300 K": 0, "600 K": -9, "900 K": -16}, "undoped_seebeck_coefficient_with_scattering_by_density_of_states_microvolt_per_K": {"300 K": 36, "600 K": 71, "900 K": 76}, "undoped_seebeck_coefficient_by_axis_microvolt_per_K": {"a": {"300 K": -45, "600 K": -80, "900 K": -80}, "b": {"300 K": 15, "600 K": 14, "900 K": 9}, "c": {"300 K": -28, "600 K": -48, "900 K": -58}}, "undoped_conductivity_over_relaxation_time_1e18_per_ohm_m_s": {"300 K": 2.5, "600 K": 7.2, "900 K": 12}, "undoped_conductivity_over_relaxation_time_by_axis_1e18_per_ohm_m_s": {"a": {"300 K": 0.57, "600 K": 2.1, "900 K": 3.9}, "b": {"300 K": 5.1, "600 K": 15, "900 K": 24}, "c": {"300 K": 1.7, "600 K": 5.0, "900 K": 8.8}}, "undoped_carriers_of_each_sign_per_cm3": {"300 K": 6.3e+18, "600 K": 3.1e+19, "900 K": 7.2e+19}, "fermi_level_below_the_valence_band_top_eV": {"300 K": [-0.01, 0.01, 0.12, null], "600 K": [0.01, 0.02, 0.11, null], "900 K": [0.05, 0.05, 0.12, null]}, "conductivity_mass_in_electron_masses": {"300 K": [0.13, 0.14, 0.23, null], "600 K": [0.21, 0.21, 0.25, null], "900 K": [0.27, 0.27, 0.3, null]}, "seebeck_mass_in_electron_masses": {"300 K": [0.47, 0.47, 0.38, null], "600 K": [0.42, 0.42, 0.37, null], "900 K": [0.38, 0.38, 0.36, null]}, "highest_power_factor_over_relaxation_time_1e10_W_per_m_K2_s": {"300 K": 6.3, "600 K": 6.6, "900 K": 7.0}, "doping_at_that_power_factor_per_cm3": {"300 K": 3e+19, "600 K": 1e+20, "900 K": 3e+20}, "seebeck_coefficient_at_that_power_factor_microvolt_per_K": {"300 K": 105, "600 K": 71, "900 K": 58}, "gap_of_these_bands_eV": 0.03}, "ground_state": {"method": "r²SCAN", "program": "our DFT code", "energy_above_hull_meV_per_atom": 8, "magnetic_order_without_4f_moments": "none"}, "notes_on_the_results": {"notes": ["The undoped crystal's own electrons and holes change the coefficient by 10 μV/K or more up to 10¹⁹ per cm³ at 300 K, up to 10²⁰ at 600 K and up to 10²⁰ at 900 K, and the second set's often at heavier doping and lower temperature too. Those values, of which some even have their sign reversed, hang on the gap, and on giving electrons and holes the same relaxation time. r²SCAN usually makes a gap too narrow. In our DFT code and without spin–orbit coupling, HSE06 gives these bands no gap.", "The bands have a gap of 0.03 eV, against a gap or overlap of under 0.05 eV without spin–orbit coupling. A narrow gap or an overlap can change much with the method, and these results with it. The 4f electrons of Tm are held in the core. That leaves out their moments, which would scatter the carriers, and their levels, which may lie in the gap and trap them.", "Within 0.3 eV of their top, the valence bands have maxima at a point near k = (0, 0, 0.19) (2 valleys) and at a point near k = (0.25, 0, 0.04) (2 valleys, 0.01 eV lower). Here k is in the reciprocal axes of the conventional cell. Valleys with a barrier of under 15 meV between them count as one.", "If the real crystal has a gap, even HSE06 may leave it too narrow or closed, since the structure was relaxed without one, which can move the bonds that set it.", "The undoped values hang on the gap, and the coefficient above all on the assumption that electrons and holes have the same relaxation time. At 600 and 900 K the two sets disagree even in its sign, so the bands alone don't settle it.", "A null Seebeck coefficient at one doping is where the Fermi level would lie over 0.5 eV beyond the gap, which wasn't calculated.", "The highest power factor is sought among the dopings of 10¹⁷ to 10²¹ per cm³ that give the coefficient the carriers' own sign, and leave the Fermi level within 0.5 eV of the gap. At 600 and 900 K its coefficient is under 100 μV/K in size, so the carriers' own conduction of heat would leave a poor thermoelectric.", "The remaining notes are on the crystal's structure and ground state.", "Learned potentials relaxed some other structures of this formula and put them higher, and DFT didn't calculate them, so one may still be lower.", "The ground state's bands, in r²SCAN, touch or overlap only slightly, and that functional can close a real gap."]}, "run_times": {"this_property": ["VASP, r²SCAN single point, 2 runs (12 atoms): 1.7 min (24 k-points, light settings) and 4.6 min (90 k-points) on 4 vCPUs (Intel Xeon).", "VASP, r²SCAN single point with band energies (12 atoms, 90 k-points, bands at 528 k-points): 24 min on 16 vCPUs (AMD EPYC).", "VASP, r²SCAN+SOC single point with band energies, 5 runs (12 atoms, 90 k-points): from 30 min (bands at 40 k-points) to 74 min (bands at 209 k-points) on 16 vCPUs, summing to 3.9 h.", "BoltzTraP2, band interpolation and Boltzmann transport (12 atoms, 9 bands, 592 irreducible k-points): 16 s on 4 vCPUs (AMD EPYC).", "BoltzTraP2, band interpolation and search for valleys (12 atoms, 9 bands, 592 irreducible k-points): 13 s on 4 vCPUs (AMD EPYC).", "Together these used 69 vCPU-hours."]}}